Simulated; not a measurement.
{"formula": "KNaBeCl4", "space_group": "P2_1/m", "property": "electric field gradients and quadrupole couplings", "method": {"name": "r²SCAN+rVV10", "program": "dft", "known_error": "In our tests on 74 crystals, 83 quadrupole couplings of various elements lay typically 10% from the measured ones, and within 25% four times in five, though small ones can be far off."}, "notes": ["The gradients are for atoms at rest. Vzz is the tensor's principal value of largest size. A coupling is the size of eQVzz/h, for the isotope's tabulated quadrupole moment Q (Stone, IAEA, INDC(NDS)-0833, 2021). A site's number counts its element's sites in the structure's order.", "The remaining notes are on the crystal's structure and ground state.", "The gap of a halide in r²SCAN+rVV10 is typically 25 to 35% too narrow, by our tests."], "structure": {"cell": {"a": 6.302, "b": 6.659, "c": 8.217, "beta": 108.56}, "sites": [["K", "2e", 0.2243, 0.25, 0.4297], ["Na", "2e", 0.2799, 0.25, 0.9518], ["Be", "2e", 0.7133, 0.25, 0.8131], ["Cl", "2e", 0.9008, 0.25, 0.6519], ["Cl", "2e", 0.9069, 0.25, 0.0599], ["Cl", "4f", 0.4936, 0.5079, 0.2346]], "relaxed_in": "r²SCAN+rVV10", "starting_structure": "a calculated one from the Alexandria database"}, "values": {"sites": {"K": {"Vzz_1e21_V_per_m2": -0.92, "asymmetry": 0.36, "isotope": "39K", "quadrupole_coupling_size_MHz": 1.34, "highest_NQR_line_MHz": 0.685}, "Na": {"Vzz_1e21_V_per_m2": 0.41, "asymmetry": 0.61, "isotope": "23Na", "quadrupole_coupling_size_MHz": 1.02, "highest_NQR_line_MHz": 0.542}, "Be": {"Vzz_1e21_V_per_m2": -0.05, "asymmetry": 0.19, "isotope": "9Be", "quadrupole_coupling_size_MHz": 0.064, "highest_NQR_line_MHz": 0.032}, "Cl1": {"Vzz_1e21_V_per_m2": 8.34, "asymmetry": 0.02, "Vzz_axis": "towards a neighbouring Be", "isotope": "35Cl", "quadrupole_coupling_size_MHz": 16.5, "highest_NQR_line_MHz": 8.24}, "Cl2": {"Vzz_1e21_V_per_m2": 9.02, "asymmetry": 0.18, "Vzz_axis": "towards a neighbouring Be", "isotope": "35Cl", "quadrupole_coupling_size_MHz": 17.8, "highest_NQR_line_MHz": 8.95}, "Cl3": {"Vzz_1e21_V_per_m2": 6.64, "asymmetry": 0.08, "Vzz_axis": "towards a neighbouring Be", "isotope": "35Cl", "quadrupole_coupling_size_MHz": 13.1, "highest_NQR_line_MHz": 6.56}}}, "ground_state": {"method": "r²SCAN+rVV10", "program": "dft", "energy_above_hull_meV_per_atom": 2, "magnetic_order": "none"}, "notes_on_the_results": {"notes": ["By Löwdin's projections, Cl1's p orbital along the axis of Vzz holds 1.73 electrons, and the two across it 1.91 each on average; Cl2's p orbital along the axis of Vzz holds 1.73 electrons, and the two across it 1.91 each on average; Cl3's p orbital along the axis of Vzz holds 1.73 electrons, and the two across it 1.91 each on average. These counts move charge from anions to cations, so they compare only between sites with like neighbours, and to about 0.03 electron. In our tests an imbalance of under 0.2 electron followed the gradient poorly."]}, "run_times": {"this_property": ["r²SCAN+rVV10 single point with electric field gradients (14 atoms, 120 k-points): 5 s on 16 vCPUs (AMD EPYC).", "r²SCAN+rVV10 single point (14 atoms, 120 k-points): 16 s on 16 vCPUs (Intel Xeon).", "Together these used 5.6 vCPU-minutes."]}}